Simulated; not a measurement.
{"formula": "V3Cr2Rh", "space_group": "P4/mmm", "property": "Bader charges", "method": {"name": "r²SCAN, with Bader's analysis of the density", "program": "our DFT code", "known_error": "In our tests on over 100 crystals, our DFT code's and VASP's mean charges of an element differed by 0.01 e in the median, and by about 0.3 e at most, in perchlorates, where our DFT code's match a calculation with all the electrons."}, "notes": ["Sites are numbered by element in the order of the structure's list, and are given only where an element's atoms differ by 0.05 e or more.", "A Bader charge is not an oxidation state: in a salt it's usually smaller, and in an alloy it also counts how the atoms share the space.", "Our own script averages the atoms' charges, and gives any maximum of the density on a bond between two like atoms of a non-metal or metalloid to those atoms.", "Electrons between the atoms, as in an electride, count as an atom's unless the density has a maximum there.", "The remaining notes are on the crystal's structure and ground state.", "r²SCAN puts the magnetic metals Cr, Fe and Co too low in energy beside many of their compounds, so one that has been made can seem unstable, most of all where that element is among its competing phases.", "r²SCAN can give a metal moments that are too large, or that the real one lacks, and can choose the wrong order."], "values": {"mean_charges_e": {"V": 0.66, "Cr": -0.37, "Rh": -1.23}, "charges_of_unlike_sites_e": {"V1": 0.53, "V2": 0.72}, "mean_basin_volumes_Å3": {"V": 10.9, "Cr": 13.6, "Rh": 18.1}}, "structure": {"cell": {"a": 2.95, "c": 8.962}, "sites": [["V", "1a", 0, 0, 0], ["V", "2g", 0, 0, 0.3225], ["Cr", "2h", 0.5, 0.5, 0.1652], ["Rh", "1d", 0.5, 0.5, 0.5]], "relaxed_in": "r²SCAN", "starting_structure": "a calculated one from the Alexandria database"}, "ground_state": {"method": "r²SCAN", "program": "our DFT code", "energy_above_hull_meV_per_atom": 71, "magnetic_order": "ferrimagnetic"}, "run_times": {"this_property": ["Our DFT code, r²SCAN single point with Bader charges (6 atoms, 1,152 k-points, spin-polarised): 74 s on 4 vCPUs (AMD EPYC)."]}}